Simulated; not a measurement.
{"material": "amorphous Er₂Zr₂O₇ on GaN", "family": "amorphous insulators on GaN and silicon carbide", "design": {"channel": "GaN", "host": "Er", "guest": "Zr", "share": 0.5, "nitrogen": 0}, "what": "one periodic stack of partly crystallised Er₂Zr₂O₇ and GaN(0001), with two interfaces", "formula": "Er18Ga120Zr18H18N120O72", "method": "Quenched from the melt with the learned potential PET-MAD, and partly relaxed in r²SCAN (our DFT code) with the channel's inner planes held. The barriers use this stack's line-up, HSE06 edges for the channel, and dielectric-dependent PBE0 edges for the vibrating glass. The channel is two mirrored halves, whose backs are capped with hydrogen and face each other across a gap.", "check_against_measurements": {"summary": "Barriers for holes were compared with 18 photoemission values from three groups, mostly of simple oxides on GaN. A change of insulator within one group's values was 0.63 eV off, against 1.03 eV for predicting no change, but among the metal oxides alone it was hardly better than predicting no change. Barriers for electrons failed the same check (1.6 eV off, no better than no change), and oxynitrides, the interface's own dipole and the other properties are unchecked.", "properties": {"barrier for holes": {"bar": "missed, with an error in a change of 0.63 eV, where 0.5 was allowed and predicting no change gives 1.03", "least_change_taken_as_resolved": "0.65 eV"}}, "failed": {"barrier for electrons": "an error in a change of 1.63 eV, against a bar of 0.50 and 1.60 for predicting no change"}}, "known_limit": "Against 12 measured cases on GaN and SiC, ten of this method's conduction edges were within about 0.8 eV, as often high as low. MgO's was about 3 eV too low, and that of an oxide of Al and Ti 1.5 eV too high. So a change in the barrier for electrons between insulators was no better than predicting none. Where our DFT code holds a lanthanide's 4f shell in the core, it uses pslibrary's PAW files with an added f projector. That projector was set by agreement with VASP, so a repeat in VASP isn't wholly independent.", "caveats": ["The learned potential treated Er as Y. DFT has Er with its 4f shell in the core, so the edges leave out any 4f levels.", "By our own rule, a cell is partly crystallised if its cations' strongest Bragg peak is over half a perfect crystal's. Glassy ones have 0.15 to 0.4 of it, and some lie between.", "The hybrid's gaps of these glasses can miss those of real films by about 2 eV either way. Silica's is 9.9 eV against a measured 8.9 (Afanas'ev and Stesmans, 2000), and MgO's barriers on GaN are 2.3 eV for holes and 0.1 for electrons, against a measured 1.2 and 2.8 (Supardan and colleagues, 2019)."], "caution": "Some of these results are doubtful; see the notes after them.", "against_photoemission": "This very pair wasn't compared. In the check's ZrO₂ on GaN, the insulator's conduction edge over the channel's valence edge is 0.32 eV below one group's measured value, and the barrier for holes is 0.75 eV above one group's measured value. This design may miss by another amount.", "quench_ps": 14.1, "partly_crystallised": true, "strongest_bragg_peak_of_the_cations": 0.599, "barriers_ev": {"electrons": 1.29, "holes": 1.396}, "r2scan_gap_at_one_k_point_ev": 2.425, "largest_force_left_ev_angstrom": 0.113, "structure_from_learned_potential": {"lattice_angstrom": [[9.567, 5.524, 0.0], [-9.567, 5.524, 0.0], [0.0, 0.0, 44.789]], "sites_fractional": [["Ga", 0.9991, 0.5004, 0.6265], ["Ga", 0.1638, 0.8306, 0.6272], ["Ga", 0.9985, 0.001, 0.6265], ["Ga", 0.1649, 0.3307, 0.626], ["Ga", 0.3324, 0.665, 0.6264], ["Ga", 0.3362, 0.1668, 0.6268], ["Ga", 0.499, 0.4999, 0.6256], ["Ga", 0.6645, 0.8318, 0.6261], ["Ga", 0.4981, 0.0007, 0.6273], ["Ga", 0.6648, 0.3301, 0.6267], ["Ga", 0.8333, 0.6664, 0.6262], ["Ga", 0.8338, 0.1664, 0.6266], ["N", 0.1666, 0.6665, 0.6121], ["N", 0.3316, 0.9976, 0.6126], ["N", 0.1686, 0.1663, 0.6124], ["N", 0.3317, 0.4975, 0.612], ["N", 0.4975, 0.8335, 0.6125], ["N", 0.5001, 0.3332, 0.6121], ["N", 0.6668, 0.667, 0.612], ["N", 0.8317, 0.9988, 0.6121], ["N", 0.6665, 0.1657, 0.6125], ["N", 0.8314, 0.4976, 0.6124], ["N", 0.998, 0.8336, 0.6124], ["N", 0.9986, 0.333, 0.6122], ["Ga", 0.1668, 0.6669, 0.5687], ["Ga", 0.3331, 0.9994, 0.5689], ["Ga", 0.1672, 0.1666, 0.5687], ["Ga", 0.3331, 0.4996, 0.5684], ["Ga", 0.4995, 0.8336, 0.5688], ["Ga", 0.5, 0.3332, 0.5685], ["Ga", 0.667, 0.667, 0.5685], ["Ga", 0.8332, 0.9998, 0.5685], ["Ga", 0.6667, 0.1665, 0.5687], ["Ga", 0.8331, 0.4995, 0.5687], ["Ga", 0.9999, 0.8335, 0.5687], ["Ga", 0.9997, 0.3333, 0.5686], ["N", 0.0, 0.5, 0.5542], ["N", 0.1667, 0.8333, 0.5542], ["N", 0.0, 0.0, 0.5542], ["N", 0.1667, 0.3333, 0.5542], ["N", 0.3333, 0.6667, 0.5542], ["N", 0.3333, 0.1667, 0.5542], ["N", 0.5, 0.5, 0.5542], ["N", 0.6667, 0.8333, 0.5542], ["N", 0.5, 0.0, 0.5542], ["N", 0.6667, 0.3333, 0.5542], ["N", 0.8333, 0.6667, 0.5542], ["N", 0.8333, 0.1667, 0.5542], ["Ga", 0.0, 0.5, 0.5105], ["Ga", 0.1667, 0.8333, 0.5105], ["Ga", 0.0, 0.0, 0.5105], ["Ga", 0.1667, 0.3333, 0.5105], ["Ga", 0.3333, 0.6667, 0.5105], ["Ga", 0.3333, 0.1667, 0.5105], ["Ga", 0.5, 0.5, 0.5105], ["Ga", 0.6667, 0.8333, 0.5105], ["Ga", 0.5, 0.0, 0.5105], ["Ga", 0.6667, 0.3333, 0.5105], ["Ga", 0.8333, 0.6667, 0.5105], ["Ga", 0.8333, 0.1667, 0.5105], ["N", 0.1667, 0.6667, 0.4962], ["N", 0.3333, 1.0, 0.4962], ["N", 0.1667, 0.1667, 0.4962], ["N", 0.3333, 0.5, 0.4962], ["N", 0.5, 0.8333, 0.4962], ["N", 0.5, 0.3333, 0.4962], ["N", 0.6667, 0.6667, 0.4962], ["N", 0.8333, 1.0, 0.4962], ["N", 0.6667, 0.1667, 0.4962], ["N", 0.8333, 0.5, 0.4962], ["N", 0.0, 0.8333, 0.4962], ["N", 1.0, 0.3333, 0.4962], ["Ga", 0.1667, 0.6667, 0.4525], ["Ga", 0.3333, 1.0, 0.4525], ["Ga", 0.1667, 0.1667, 0.4525], ["Ga", 0.3333, 0.5, 0.4525], ["Ga", 0.5, 0.8333, 0.4525], ["Ga", 0.5, 0.3333, 0.4525], ["Ga", 0.6667, 0.6667, 0.4525], ["Ga", 0.8333, 1.0, 0.4525], ["Ga", 0.6667, 0.1667, 0.4525], ["Ga", 0.8333, 0.5, 0.4525], ["Ga", 0.0, 0.8333, 0.4525], ["Ga", 1.0, 0.3333, 0.4525], ["N", 0.0, 0.5, 0.4382], ["N", 0.1667, 0.8333, 0.4382], ["N", 0.0, 0.0, 0.4382], ["N", 0.1667, 0.3333, 0.4382], ["N", 0.3333, 0.6667, 0.4382], ["N", 0.3333, 0.1667, 0.4382], ["N", 0.5, 0.5, 0.4382], ["N", 0.6667, 0.8333, 0.4382], ["N", 0.5, 0.0, 0.4382], ["N", 0.6667, 0.3333, 0.4382], ["N", 0.8333, 0.6667, 0.4382], ["N", 0.8333, 0.1667, 0.4382], ["Ga", 0.0, 0.5, 0.3945], ["Ga", 0.1667, 0.8333, 0.3945], ["Ga", 0.0, 0.0, 0.3945], ["Ga", 0.1667, 0.3333, 0.3945], ["Ga", 0.3333, 0.6667, 0.3945], ["Ga", 0.3333, 0.1667, 0.3945], ["Ga", 0.5, 0.5, 0.3945], ["Ga", 0.6667, 0.8333, 0.3945], ["Ga", 0.5, 0.0, 0.3945], ["Ga", 0.6667, 0.3333, 0.3945], ["Ga", 0.8333, 0.6667, 0.3945], ["Ga", 0.8333, 0.1667, 0.3945], ["N", 0.1667, 0.6667, 0.3802], ["N", 0.3333, 1.0, 0.3802], ["N", 0.1667, 0.1667, 0.3802], ["N", 0.3333, 0.5, 0.3802], ["N", 0.5, 0.8333, 0.3802], ["N", 0.5, 0.3333, 0.3802], ["N", 0.6667, 0.6667, 0.3802], ["N", 0.8333, 1.0, 0.3802], ["N", 0.6667, 0.1667, 0.3802], ["N", 0.8333, 0.5, 0.3802], ["N", 0.0, 0.8333, 0.3802], ["N", 1.0, 0.3333, 0.3802], ["H", 0.3333, 1.0, 0.3574], ["H", 0.1667, 0.1667, 0.3574], ["H", 0.3333, 0.5, 0.3574], ["H", 0.5, 0.8333, 0.3574], ["H", 0.6667, 0.6667, 0.3574], ["H", 0.6667, 0.1667, 0.3574], ["H", 0.8333, 0.5, 0.3574], ["H", 0.0, 0.8333, 0.3574], ["H", 1.0, 0.3333, 0.3574], ["Ga", 0.0035, 0.5061, 0.9977], ["Ga", 0.1685, 0.8381, 0.9988], ["Ga", 0.9934, 0.9992, 0.9988], ["Ga", 0.1623, 0.3286, 0.0012], ["Ga", 0.3332, 0.6718, 0.0014], ["Ga", 0.3361, 0.1712, 0.0008], ["Ga", 0.4934, 0.4979, 0.0015], ["Ga", 0.6627, 0.8259, 0.0004], ["Ga", 0.5041, 0.0093, 0.9996], ["Ga", 0.6726, 0.3386, 0.0005], ["Ga", 0.8359, 0.6677, 0.9995], ["Ga", 0.8311, 0.1672, 0.9989], ["N", 0.1665, 0.6714, 0.014], ["N", 0.3341, 0.0025, 0.0141], ["N", 0.164, 0.1626, 0.0143], ["N", 0.3289, 0.5014, 0.015], ["N", 0.5015, 0.8385, 0.0136], ["N", 0.5027, 0.3363, 0.0146], ["N", 0.6662, 0.662, 0.0146], ["N", 0.8282, 0.9981, 0.0138], ["N", 0.6688, 0.1708, 0.0149], ["N", 0.8381, 0.5044, 0.0141], ["N", 0.0, 0.8356, 0.0133], ["N", 0.9978, 0.3357, 0.0134], ["Ga", 0.1659, 0.667, 0.0576], ["Ga", 0.3333, 0.9999, 0.0577], ["Ga", 0.1661, 0.1656, 0.0579], ["Ga", 0.3327, 0.5001, 0.0584], ["Ga", 0.5006, 0.8346, 0.0577], ["Ga", 0.5007, 0.3336, 0.0581], ["Ga", 0.6672, 0.666, 0.0581], ["Ga", 0.833, 0.0002, 0.0575], ["Ga", 0.6672, 0.167, 0.058], ["Ga", 0.8344, 0.5008, 0.0577], ["Ga", 0.0002, 0.8338, 0.0573], ["Ga", 0.9992, 0.334, 0.0573], ["N", 0.0, 0.5, 0.0723], ["N", 0.1667, 0.8333, 0.0723], ["N", 0.0, 0.0, 0.0723], ["N", 0.1667, 0.3333, 0.0723], ["N", 0.3333, 0.6667, 0.0723], ["N", 0.3333, 0.1667, 0.0723], ["N", 0.5, 0.5, 0.0723], ["N", 0.6667, 0.8333, 0.0723], ["N", 0.5, 0.0, 0.0723], ["N", 0.6667, 0.3333, 0.0723], ["N", 0.8333, 0.6667, 0.0723], ["N", 0.8333, 0.1667, 0.0723], ["Ga", 0.0, 0.5, 0.116], ["Ga", 0.1667, 0.8333, 0.116], ["Ga", 0.0, 0.0, 0.116], ["Ga", 0.1667, 0.3333, 0.116], ["Ga", 0.3333, 0.6667, 0.116], ["Ga", 0.3333, 0.1667, 0.116], ["Ga", 0.5, 0.5, 0.116], ["Ga", 0.6667, 0.8333, 0.116], ["Ga", 0.5, 0.0, 0.116], ["Ga", 0.6667, 0.3333, 0.116], ["Ga", 0.8333, 0.6667, 0.116], ["Ga", 0.8333, 0.1667, 0.116], ["N", 0.1667, 0.6667, 0.1303], ["N", 0.3333, 1.0, 0.1303], ["N", 0.1667, 0.1667, 0.1303], ["N", 0.3333, 0.5, 0.1303], ["N", 0.5, 0.8333, 0.1303], ["N", 0.5, 0.3333, 0.1303], ["N", 0.6667, 0.6667, 0.1303], ["N", 0.8333, 1.0, 0.1303], ["N", 0.6667, 0.1667, 0.1303], ["N", 0.8333, 0.5, 0.1303], ["N", 0.0, 0.8333, 0.1303], ["N", 1.0, 0.3333, 0.1303], ["Ga", 0.1667, 0.6667, 0.174], ["Ga", 0.3333, 1.0, 0.174], ["Ga", 0.1667, 0.1667, 0.174], ["Ga", 0.3333, 0.5, 0.174], ["Ga", 0.5, 0.8333, 0.174], ["Ga", 0.5, 0.3333, 0.174], ["Ga", 0.6667, 0.6667, 0.174], ["Ga", 0.8333, 1.0, 0.174], ["Ga", 0.6667, 0.1667, 0.174], ["Ga", 0.8333, 0.5, 0.174], ["Ga", 0.0, 0.8333, 0.174], ["Ga", 1.0, 0.3333, 0.174], ["N", 0.0, 0.5, 0.1882], ["N", 0.1667, 0.8333, 0.1882], ["N", 0.0, 0.0, 0.1882], ["N", 0.1667, 0.3333, 0.1882], ["N", 0.3333, 0.6667, 0.1882], ["N", 0.3333, 0.1667, 0.1882], ["N", 0.5, 0.5, 0.1882], ["N", 0.6667, 0.8333, 0.1882], ["N", 0.5, 0.0, 0.1882], ["N", 0.6667, 0.3333, 0.1882], ["N", 0.8333, 0.6667, 0.1882], ["N", 0.8333, 0.1667, 0.1882], ["Ga", 0.0, 0.5, 0.2319], ["Ga", 0.1667, 0.8333, 0.2319], ["Ga", 0.0, 0.0, 0.2319], ["Ga", 0.1667, 0.3333, 0.2319], ["Ga", 0.3333, 0.6667, 0.2319], ["Ga", 0.3333, 0.1667, 0.2319], ["Ga", 0.5, 0.5, 0.2319], ["Ga", 0.6667, 0.8333, 0.2319], ["Ga", 0.5, 0.0, 0.2319], ["Ga", 0.6667, 0.3333, 0.2319], ["Ga", 0.8333, 0.6667, 0.2319], ["Ga", 0.8333, 0.1667, 0.2319], ["N", 0.1667, 0.6667, 0.2462], ["N", 0.3333, 1.0, 0.2462], ["N", 0.1667, 0.1667, 0.2462], ["N", 0.3333, 0.5, 0.2462], ["N", 0.5, 0.8333, 0.2462], ["N", 0.5, 0.3333, 0.2462], ["N", 0.6667, 0.6667, 0.2462], ["N", 0.8333, 1.0, 0.2462], ["N", 0.6667, 0.1667, 0.2462], ["N", 0.8333, 0.5, 0.2462], ["N", 0.0, 0.8333, 0.2462], ["N", 1.0, 0.3333, 0.2462], ["H", 0.3333, 1.0, 0.269], ["H", 0.1667, 0.1667, 0.269], ["H", 0.3333, 0.5, 0.269], ["H", 0.5, 0.8333, 0.269], ["H", 0.6667, 0.6667, 0.269], ["H", 0.6667, 0.1667, 0.269], ["H", 0.8333, 0.5, 0.269], ["H", 0.0, 0.8333, 0.269], ["H", 1.0, 0.3333, 0.269], ["O", 0.1904, 0.6968, 0.9023], ["O", 0.6567, 0.7862, 0.9598], ["Er", 0.2409, 0.0076, 0.8664], ["O", 0.833, 0.1499, 0.6681], ["O", 0.6774, 0.2416, 0.8391], ["O", 0.8734, 0.5289, 0.9042], ["Zr", 0.6656, 0.4949, 0.7588], ["O", 0.1261, 0.4126, 0.9075], ["Zr", 0.2871, 0.4955, 0.9395], ["O", 0.8288, 0.0151, 0.7198], ["O", 0.8353, 0.6626, 0.7769], ["O", 0.3156, 0.1905, 0.7794], ["O", 0.1631, 0.7488, 0.777], ["Zr", 0.307, 0.3302, 0.7515], ["O", 0.2419, 0.4128, 0.8528], ["O", 0.6381, 0.1302, 0.7241], ["O", 0.5177, 0.0256, 0.669], ["Zr", 0.159, 0.494, 0.691], ["O", 0.5632, 0.8964, 0.9035], ["O", 0.5326, 0.5334, 0.849], ["O", 0.8654, 0.1347, 0.8964], ["O", 0.6996, 0.9298, 0.8423], ["O", 0.8237, 0.1593, 0.9579], ["Zr", 0.662, 0.4932, 0.6898], ["Er", 0.8364, 0.8431, 0.7469], ["O", 0.5077, 0.3473, 0.7229], ["O", 0.9645, 0.1822, 0.8324], ["O", 0.1888, 0.1825, 0.8895], ["O", 0.6897, 0.8629, 0.7785], ["O", 0.9832, 0.4781, 0.779], ["Zr", 0.986, 0.668, 0.8054], ["O", 0.403, 0.2332, 0.8499], ["O", 0.305, 0.5059, 0.7256], ["Er", 0.1654, 0.0492, 0.9339], ["O", 0.4908, 0.4762, 0.7771], ["O", 0.1712, 0.8498, 0.9569], ["O", 0.3304, 0.6757, 0.9595], ["Zr", 0.996, 0.166, 0.697], ["O", 0.0305, 0.854, 0.7281], ["Er", 0.3752, 0.8609, 0.9294], ["Zr", 0.8359, 0.01, 0.806], ["O", 0.1407, 0.826, 0.6677], ["O", 0.8269, 0.644, 0.6676], ["O", 0.9821, 0.3934, 0.8639], ["Zr", 0.4914, 0.1636, 0.6997], ["O", 0.3723, 0.7084, 0.7855], ["Zr", 0.188, 0.5755, 0.7618], ["Zr", 0.1835, 0.5636, 0.8699], ["Zr", 0.6535, 0.6172, 0.9366], ["O", 0.6741, 0.2372, 0.9017], ["O", 0.6687, 0.3322, 0.7775], ["Zr", 0.0158, 0.6942, 0.9267], ["O", 0.0097, 0.0282, 0.6675], ["O", 0.6432, 0.8313, 0.6672], ["O", 0.6449, 0.3241, 0.6687], ["Er", 0.5768, 0.7409, 0.8719], ["O", 0.6876, 0.3416, 0.9594], ["O", 0.1407, 0.3255, 0.6674], ["O", 0.9747, 0.9696, 0.7846], ["O", 0.1461, 0.6264, 0.7221], ["Er", 0.8874, 0.339, 0.819], ["O", 0.3652, 0.0482, 0.9081], ["O", 0.0706, 0.871, 0.9021], ["O", 0.5301, 0.8449, 0.7212], ["O", 0.0114, 0.5274, 0.9563], ["O", 0.4155, 0.5569, 0.9028], ["Er", 0.1911, 0.9691, 0.7665], ["O", 0.1707, 0.3208, 0.9606], ["Er", 0.5666, 0.9514, 0.7624], ["O", 0.9755, 0.9951, 0.9573], ["O", 0.7993, 0.4824, 0.7234], ["Er", 0.494, 0.6573, 0.6992], ["Er", 0.7141, 0.4201, 0.871], ["O", 0.7294, 0.7547, 0.9045], ["Zr", 0.5244, 0.2129, 0.934], ["O", 0.0147, 0.516, 0.6677], ["Er", 0.3896, 0.5403, 0.8122], ["Er", 0.8838, 0.3389, 0.9275], ["Zr", 0.3103, 0.8143, 0.8175], ["Er", 0.7855, 0.9712, 0.9324], ["O", 0.4129, 0.9881, 0.7876], ["O", 0.3518, 0.1566, 0.6679], ["O", 0.3322, 0.0367, 0.7251], ["Zr", 0.3905, 0.3777, 0.8757], ["O", 0.1409, 0.8668, 0.8242], ["O", 0.1308, 0.6225, 0.8303], ["O", 0.5065, 0.0372, 0.9585], ["O", 0.4706, 0.5022, 0.9599], ["O", 0.8491, 0.5245, 0.8319], ["Er", 0.9963, 0.6683, 0.6996], ["Zr", 0.0421, 0.2424, 0.8737], ["O", 0.3553, 0.1867, 0.9594], ["O", 0.6684, 0.6378, 0.7237], ["Er", 0.8247, 0.3096, 0.7455], ["O", 0.7858, 0.1455, 0.7842], ["O", 0.3785, 0.6989, 0.847], ["Zr", 0.6628, 0.9938, 0.6915], ["O", 0.218, 0.4128, 0.78], ["O", 0.0052, 0.3333, 0.7196], ["O", 0.327, 0.6367, 0.6674], ["O", 0.5164, 0.5128, 0.667], ["Er", 0.1662, 0.0046, 0.6926], ["O", 0.8367, 0.6636, 0.9567], ["Er", 0.4932, 0.1956, 0.8084], ["O", 0.548, 0.4013, 0.9067], ["O", 0.4105, 0.9735, 0.848], ["O", 0.158, 0.1761, 0.7239], ["Er", 0.6316, 0.0642, 0.8693]]}, "structure_after_r2scan": {"lattice_angstrom": [[9.567, 5.524, 0.0], [-9.567, 5.524, 0.0], [0.0, 0.0, 44.789]], "sites_fractional": [["Ga", 0.9999, 0.5004, 0.6268], ["Ga", 0.1643, 0.8304, 0.6277], ["Ga", 0.9995, 0.0006, 0.6269], ["Ga", 0.1652, 0.3305, 0.6263], ["Ga", 0.3333, 0.6648, 0.627], ["Ga", 0.3361, 0.1659, 0.6273], ["Ga", 0.4996, 0.4997, 0.6263], ["Ga", 0.665, 0.8311, 0.6264], ["Ga", 0.4989, 0.0004, 0.6275], ["Ga", 0.6652, 0.3301, 0.6271], ["Ga", 0.8339, 0.6658, 0.6268], ["Ga", 0.8344, 0.1659, 0.6269], ["N", 0.1676, 0.6666, 0.6125], ["N", 0.3321, 0.9973, 0.6129], ["N", 0.1691, 0.1662, 0.6127], ["N", 0.3326, 0.4976, 0.6123], ["N", 0.4981, 0.8332, 0.6128], ["N", 0.5002, 0.3329, 0.6125], ["N", 0.6674, 0.6664, 0.6123], ["N", 0.8324, 0.9983, 0.6124], ["N", 0.6672, 0.1658, 0.6128], ["N", 0.832, 0.4974, 0.6127], ["N", 0.9985, 0.8331, 0.6127], ["N", 0.999, 0.3328, 0.6124], ["Ga", 0.167, 0.667, 0.5689], ["Ga", 0.3331, 0.9993, 0.5691], ["Ga", 0.1674, 0.1667, 0.5689], ["Ga", 0.3332, 0.4996, 0.5687], ["Ga", 0.4995, 0.8335, 0.5689], ["Ga", 0.4999, 0.3332, 0.5688], ["Ga", 0.6671, 0.6669, 0.5687], ["Ga", 0.8334, 0.9998, 0.5688], ["Ga", 0.6668, 0.1666, 0.5689], ["Ga", 0.8331, 0.4995, 0.5689], ["Ga", 0.9999, 0.8334, 0.569], ["Ga", 0.9997, 0.3334, 0.5687], ["N", 0.0, 0.5, 0.5542], ["N", 0.1667, 0.8333, 0.5542], ["N", 0.0, 0.0, 0.5542], ["N", 0.1667, 0.3333, 0.5542], ["N", 0.3333, 0.6667, 0.5542], ["N", 0.3333, 0.1667, 0.5542], ["N", 0.5, 0.5, 0.5542], ["N", 0.6667, 0.8333, 0.5542], ["N", 0.5, 0.0, 0.5542], ["N", 0.6667, 0.3333, 0.5542], ["N", 0.8333, 0.6667, 0.5542], ["N", 0.8333, 0.1667, 0.5542], ["Ga", 0.0, 0.5, 0.5105], ["Ga", 0.1667, 0.8333, 0.5105], ["Ga", 0.0, 0.0, 0.5105], ["Ga", 0.1667, 0.3333, 0.5105], ["Ga", 0.3333, 0.6667, 0.5105], ["Ga", 0.3333, 0.1667, 0.5105], ["Ga", 0.5, 0.5, 0.5105], ["Ga", 0.6667, 0.8333, 0.5105], ["Ga", 0.5, 0.0, 0.5105], ["Ga", 0.6667, 0.3333, 0.5105], ["Ga", 0.8333, 0.6667, 0.5105], ["Ga", 0.8333, 0.1667, 0.5105], ["N", 0.1667, 0.6667, 0.4962], ["N", 0.3333, 1.0, 0.4962], ["N", 0.1667, 0.1667, 0.4962], ["N", 0.3333, 0.5, 0.4962], ["N", 0.5, 0.8333, 0.4962], ["N", 0.5, 0.3333, 0.4962], ["N", 0.6667, 0.6667, 0.4962], ["N", 0.8333, 1.0, 0.4962], ["N", 0.6667, 0.1667, 0.4962], ["N", 0.8333, 0.5, 0.4962], ["N", 0.0, 0.8333, 0.4962], ["N", 1.0, 0.3333, 0.4962], ["Ga", 0.1667, 0.6667, 0.4525], ["Ga", 0.3333, 1.0, 0.4525], ["Ga", 0.1667, 0.1667, 0.4525], ["Ga", 0.3333, 0.5, 0.4525], ["Ga", 0.5, 0.8333, 0.4525], ["Ga", 0.5, 0.3333, 0.4525], ["Ga", 0.6667, 0.6667, 0.4525], ["Ga", 0.8333, 1.0, 0.4525], ["Ga", 0.6667, 0.1667, 0.4525], ["Ga", 0.8333, 0.5, 0.4525], ["Ga", 0.0, 0.8333, 0.4525], ["Ga", 1.0, 0.3333, 0.4525], ["N", 0.0, 0.5, 0.4382], ["N", 0.1667, 0.8333, 0.4382], ["N", 0.0, 0.0, 0.4382], ["N", 0.1667, 0.3333, 0.4382], ["N", 0.3333, 0.6667, 0.4382], ["N", 0.3333, 0.1667, 0.4382], ["N", 0.5, 0.5, 0.4382], ["N", 0.6667, 0.8333, 0.4382], ["N", 0.5, 0.0, 0.4382], ["N", 0.6667, 0.3333, 0.4382], ["N", 0.8333, 0.6667, 0.4382], ["N", 0.8333, 0.1667, 0.4382], ["Ga", 0.0, 0.5, 0.3945], ["Ga", 0.1667, 0.8333, 0.3945], ["Ga", 0.0, 0.0, 0.3945], ["Ga", 0.1667, 0.3333, 0.3945], ["Ga", 0.3333, 0.6667, 0.3945], ["Ga", 0.3333, 0.1667, 0.3945], ["Ga", 0.5, 0.5, 0.3945], ["Ga", 0.6667, 0.8333, 0.3945], ["Ga", 0.5, 0.0, 0.3945], ["Ga", 0.6667, 0.3333, 0.3945], ["Ga", 0.8333, 0.6667, 0.3945], ["Ga", 0.8333, 0.1667, 0.3945], ["N", 0.1667, 0.6667, 0.3802], ["N", 0.3333, 1.0, 0.3802], ["N", 0.1667, 0.1667, 0.3802], ["N", 0.3333, 0.5, 0.3802], ["N", 0.5, 0.8333, 0.3802], ["N", 0.5, 0.3333, 0.3802], ["N", 0.6667, 0.6667, 0.3802], ["N", 0.8333, 1.0, 0.3802], ["N", 0.6667, 0.1667, 0.3802], ["N", 0.8333, 0.5, 0.3802], ["N", 0.0, 0.8333, 0.3802], ["N", 1.0, 0.3333, 0.3802], ["H", 0.3333, 1.0, 0.3574], ["H", 0.1667, 0.1667, 0.3574], ["H", 0.3333, 0.5, 0.3574], ["H", 0.5, 0.8333, 0.3574], ["H", 0.6667, 0.6667, 0.3574], ["H", 0.6667, 0.1667, 0.3574], ["H", 0.8333, 0.5, 0.3574], ["H", 0.0, 0.8333, 0.3574], ["H", 1.0, 0.3333, 0.3574], ["Ga", 0.0044, 0.503, 0.9975], ["Ga", 0.1699, 0.8365, 0.9984], ["Ga", 0.9965, 0.9992, 0.9977], ["Ga", 0.1644, 0.3295, 0.0012], ["Ga", 0.3351, 0.6714, 0.001], ["Ga", 0.3371, 0.1698, 0.9997], ["Ga", 0.4945, 0.4975, 0.0007], ["Ga", 0.6652, 0.8258, 0.0001], ["Ga", 0.505, 0.0075, 0.9993], ["Ga", 0.673, 0.337, 0.0003], ["Ga", 0.838, 0.6664, 0.9991], ["Ga", 0.8324, 0.1659, 0.9984], ["N", 0.1675, 0.6698, 0.0137], ["N", 0.3352, 0.0016, 0.0138], ["N", 0.166, 0.1626, 0.0138], ["N", 0.3313, 0.5019, 0.0149], ["N", 0.5036, 0.8377, 0.0135], ["N", 0.5028, 0.3353, 0.0141], ["N", 0.6679, 0.6611, 0.0142], ["N", 0.8312, 0.9977, 0.0134], ["N", 0.6699, 0.1694, 0.0145], ["N", 0.8394, 0.5029, 0.0139], ["N", 0.0017, 0.8351, 0.0129], ["N", 0.9985, 0.3338, 0.0134], ["Ga", 0.166, 0.6669, 0.0575], ["Ga", 0.3334, 0.9999, 0.0575], ["Ga", 0.1663, 0.1654, 0.0576], ["Ga", 0.333, 0.5003, 0.0583], ["Ga", 0.5008, 0.8345, 0.0576], ["Ga", 0.5005, 0.3335, 0.0578], ["Ga", 0.6673, 0.6657, 0.0578], ["Ga", 0.8335, 0.0002, 0.0572], ["Ga", 0.6673, 0.1669, 0.0578], ["Ga", 0.8346, 0.5006, 0.0575], ["Ga", 0.0004, 0.8338, 0.0571], ["Ga", 0.9991, 0.3337, 0.0573], ["N", 0.0, 0.5, 0.0723], ["N", 0.1667, 0.8333, 0.0723], ["N", 0.0, 0.0, 0.0723], ["N", 0.1667, 0.3333, 0.0723], ["N", 0.3333, 0.6667, 0.0723], ["N", 0.3333, 0.1667, 0.0723], ["N", 0.5, 0.5, 0.0723], ["N", 0.6667, 0.8333, 0.0723], ["N", 0.5, 0.0, 0.0723], ["N", 0.6667, 0.3333, 0.0723], ["N", 0.8333, 0.6667, 0.0723], ["N", 0.8333, 0.1667, 0.0723], ["Ga", 0.0, 0.5, 0.116], ["Ga", 0.1667, 0.8333, 0.116], ["Ga", 0.0, 0.0, 0.116], ["Ga", 0.1667, 0.3333, 0.116], ["Ga", 0.3333, 0.6667, 0.116], ["Ga", 0.3333, 0.1667, 0.116], ["Ga", 0.5, 0.5, 0.116], ["Ga", 0.6667, 0.8333, 0.116], ["Ga", 0.5, 0.0, 0.116], ["Ga", 0.6667, 0.3333, 0.116], ["Ga", 0.8333, 0.6667, 0.116], ["Ga", 0.8333, 0.1667, 0.116], ["N", 0.1667, 0.6667, 0.1303], ["N", 0.3333, 1.0, 0.1303], ["N", 0.1667, 0.1667, 0.1303], ["N", 0.3333, 0.5, 0.1303], ["N", 0.5, 0.8333, 0.1303], ["N", 0.5, 0.3333, 0.1303], ["N", 0.6667, 0.6667, 0.1303], ["N", 0.8333, 1.0, 0.1303], ["N", 0.6667, 0.1667, 0.1303], ["N", 0.8333, 0.5, 0.1303], ["N", 0.0, 0.8333, 0.1303], ["N", 1.0, 0.3333, 0.1303], ["Ga", 0.1667, 0.6667, 0.174], ["Ga", 0.3333, 1.0, 0.174], ["Ga", 0.1667, 0.1667, 0.174], ["Ga", 0.3333, 0.5, 0.174], ["Ga", 0.5, 0.8333, 0.174], ["Ga", 0.5, 0.3333, 0.174], ["Ga", 0.6667, 0.6667, 0.174], ["Ga", 0.8333, 1.0, 0.174], ["Ga", 0.6667, 0.1667, 0.174], ["Ga", 0.8333, 0.5, 0.174], ["Ga", 0.0, 0.8333, 0.174], ["Ga", 1.0, 0.3333, 0.174], ["N", 0.0, 0.5, 0.1882], ["N", 0.1667, 0.8333, 0.1882], ["N", 0.0, 0.0, 0.1882], ["N", 0.1667, 0.3333, 0.1882], ["N", 0.3333, 0.6667, 0.1882], ["N", 0.3333, 0.1667, 0.1882], ["N", 0.5, 0.5, 0.1882], ["N", 0.6667, 0.8333, 0.1882], ["N", 0.5, 0.0, 0.1882], ["N", 0.6667, 0.3333, 0.1882], ["N", 0.8333, 0.6667, 0.1882], ["N", 0.8333, 0.1667, 0.1882], ["Ga", 0.0, 0.5, 0.2319], ["Ga", 0.1667, 0.8333, 0.2319], ["Ga", 0.0, 0.0, 0.2319], ["Ga", 0.1667, 0.3333, 0.2319], ["Ga", 0.3333, 0.6667, 0.2319], ["Ga", 0.3333, 0.1667, 0.2319], ["Ga", 0.5, 0.5, 0.2319], ["Ga", 0.6667, 0.8333, 0.2319], ["Ga", 0.5, 0.0, 0.2319], ["Ga", 0.6667, 0.3333, 0.2319], ["Ga", 0.8333, 0.6667, 0.2319], ["Ga", 0.8333, 0.1667, 0.2319], ["N", 0.1667, 0.6667, 0.2462], ["N", 0.3333, 1.0, 0.2462], ["N", 0.1667, 0.1667, 0.2462], ["N", 0.3333, 0.5, 0.2462], ["N", 0.5, 0.8333, 0.2462], ["N", 0.5, 0.3333, 0.2462], ["N", 0.6667, 0.6667, 0.2462], ["N", 0.8333, 1.0, 0.2462], ["N", 0.6667, 0.1667, 0.2462], ["N", 0.8333, 0.5, 0.2462], ["N", 0.0, 0.8333, 0.2462], ["N", 1.0, 0.3333, 0.2462], ["H", 0.3333, 1.0, 0.269], ["H", 0.1667, 0.1667, 0.269], ["H", 0.3333, 0.5, 0.269], ["H", 0.5, 0.8333, 0.269], ["H", 0.6667, 0.6667, 0.269], ["H", 0.6667, 0.1667, 0.269], ["H", 0.8333, 0.5, 0.269], ["H", 0.0, 0.8333, 0.269], ["H", 1.0, 0.3333, 0.269], ["O", 0.1988, 0.6843, 0.9036], ["O", 0.6657, 0.7893, 0.9595], ["Er", 0.2504, 0.0052, 0.8656], ["O", 0.8346, 0.1476, 0.6683], ["O", 0.6802, 0.2336, 0.8391], ["O", 0.8812, 0.5185, 0.9038], ["Zr", 0.6698, 0.4941, 0.7598], ["O", 0.1232, 0.4007, 0.9067], ["Zr", 0.2875, 0.4976, 0.9386], ["O", 0.8319, 0.0094, 0.7197], ["O", 0.8389, 0.6613, 0.7776], ["O", 0.3202, 0.1822, 0.7789], ["O", 0.1655, 0.7442, 0.7774], ["Zr", 0.312, 0.3238, 0.7519], ["O", 0.2436, 0.4044, 0.8518], ["O", 0.6419, 0.1294, 0.7245], ["O", 0.5202, 0.0242, 0.6692], ["Zr", 0.1607, 0.4933, 0.6914], ["O", 0.5647, 0.8906, 0.9027], ["O", 0.5328, 0.5315, 0.8482], ["O", 0.8686, 0.1275, 0.8958], ["O", 0.7007, 0.9227, 0.8423], ["O", 0.8266, 0.1552, 0.9573], ["Zr", 0.663, 0.4931, 0.6907], ["Er", 0.8397, 0.8399, 0.747], ["O", 0.5092, 0.3442, 0.7234], ["O", 0.9629, 0.1764, 0.8317], ["O", 0.1921, 0.1718, 0.8885], ["O", 0.6927, 0.8615, 0.7774], ["O", 0.9849, 0.4705, 0.7795], ["Zr", 0.9899, 0.6642, 0.8063], ["O", 0.4076, 0.2263, 0.8488], ["O", 0.3076, 0.5063, 0.7257], ["Er", 0.169, 0.0357, 0.9324], ["O", 0.4936, 0.4722, 0.7778], ["O", 0.173, 0.8454, 0.9563], ["O", 0.3369, 0.6788, 0.9591], ["Zr", 0.9985, 0.1643, 0.6974], ["O", 0.0335, 0.851, 0.7283], ["Er", 0.3819, 0.8587, 0.9284], ["Zr", 0.8371, 0.0046, 0.8054], ["O", 0.1408, 0.8256, 0.6684], ["O", 0.8285, 0.6421, 0.6682], ["O", 0.9852, 0.3861, 0.8627], ["Zr", 0.4921, 0.1607, 0.6998], ["O", 0.3718, 0.6985, 0.7859], ["Zr", 0.1897, 0.5691, 0.7618], ["Zr", 0.1876, 0.5554, 0.8694], ["Zr", 0.6593, 0.618, 0.9366], ["O", 0.6807, 0.2294, 0.9017], ["O", 0.6716, 0.3291, 0.778], ["Zr", 0.0231, 0.6849, 0.9261], ["O", 0.014, 0.0264, 0.6679], ["O", 0.6424, 0.8278, 0.6675], ["O", 0.6448, 0.3241, 0.6691], ["Er", 0.5769, 0.7355, 0.8716], ["O", 0.6839, 0.339, 0.9592], ["O", 0.1412, 0.3251, 0.6677], ["O", 0.976, 0.9647, 0.7841], ["O", 0.1432, 0.6225, 0.7226], ["Er", 0.8862, 0.3307, 0.8186], ["O", 0.3678, 0.0396, 0.9077], ["O", 0.0795, 0.8599, 0.9008], ["O", 0.5329, 0.8436, 0.7215], ["O", 0.0139, 0.5166, 0.9559], ["O", 0.4123, 0.55, 0.9012], ["Er", 0.1941, 0.9613, 0.7663], ["O", 0.1739, 0.3281, 0.9607], ["Er", 0.5758, 0.9556, 0.7618], ["O", 0.9832, 0.9945, 0.9559], ["O", 0.8028, 0.482, 0.724], ["Er", 0.495, 0.6569, 0.6998], ["Er", 0.7218, 0.4085, 0.8714], ["O", 0.7305, 0.7524, 0.904], ["Zr", 0.5278, 0.2083, 0.9334], ["O", 0.0168, 0.5169, 0.668], ["Er", 0.3901, 0.5347, 0.8119], ["Er", 0.892, 0.331, 0.9263], ["Zr", 0.3149, 0.8091, 0.8175], ["Er", 0.7937, 0.9701, 0.9319], ["O", 0.4202, 0.9833, 0.7873], ["O", 0.35, 0.1523, 0.6685], ["O", 0.3326, 0.0333, 0.7253], ["Zr", 0.3966, 0.3726, 0.8745], ["O", 0.1482, 0.8661, 0.8243], ["O", 0.1344, 0.6215, 0.8312], ["O", 0.5076, 0.0314, 0.958], ["O", 0.474, 0.5042, 0.9591], ["O", 0.8517, 0.5163, 0.8322], ["Er", 0.9982, 0.6669, 0.6997], ["Zr", 0.0459, 0.2349, 0.8727], ["O", 0.3543, 0.1791, 0.9582], ["O", 0.6686, 0.6368, 0.7244], ["Er", 0.8266, 0.3098, 0.7458], ["O", 0.7858, 0.1423, 0.7835], ["O", 0.3818, 0.6914, 0.8466], ["Zr", 0.6653, 0.9914, 0.6917], ["O", 0.2221, 0.4069, 0.7799], ["O", 0.0047, 0.3307, 0.72], ["O", 0.3297, 0.6367, 0.668], ["O", 0.5181, 0.5135, 0.6677], ["Er", 0.167, 0.0019, 0.6934], ["O", 0.8408, 0.6594, 0.9563], ["Er", 0.4981, 0.1874, 0.8081], ["O", 0.554, 0.395, 0.9049], ["O", 0.418, 0.9693, 0.8479], ["O", 0.1615, 0.1743, 0.7236], ["Er", 0.6372, 0.0572, 0.869]]}, "definitions": "The barrier for holes is the channel's valence edge less the insulator's, and that for electrons is the insulator's conduction edge less the channel's. By our own rule, the glass's valence edge passes over one filled level for every 20 anions, which in oxides usually puts it 0.2 to 0.7 eV under the highest, and with nitrogen can put it further. Its conduction edge passes over up to as many empty levels that are spread over fewer than ten atoms.", "notes_on_the_results": {"caveats": ["Half or more of this design's stacks partly crystallised, so its mean barriers aren't those of a wholly amorphous insulator."]}, "run_times": ["r²SCAN and HSE06 on the channel's crystal in our DFT code (4 atoms): 11 s on 16 vCPUs (Intel Xeon).", "melt, quench and vibrations of the glass with PET-MAD, 6 runs (99 atoms): 2,040 to 2,109 s each on 4 vCPUs (AMD EPYC).", "r²SCAN relaxation of the glass in our DFT code, 6 runs (99 atoms): 225 to 814 s each on 16 vCPUs (AMD EPYC, Intel Xeon).", "levels of the glass in our DFT code, once with HSE06 and twice with dielectric-dependent PBE0, 6 runs (99 atoms): 215 to 430 s each on 16 vCPUs (AMD EPYC, Intel Xeon).", "melt and quench of the insulator on the channel with PET-MAD, 10 runs (276 atoms): 1,455 to 6,956 s each on 16 vCPUs (AMD EPYC).", "r²SCAN relaxation of the stack in our DFT code, 10 runs (366 atoms): 337 to 1,085 s each on 16 vCPUs (AMD EPYC, Intel Xeon)."]}